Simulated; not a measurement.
{"formula": "Ba8HfTi7O24", "space_group": "I4mm", "property": "second-order optical susceptibility", "method": {"name": "r²SCAN perturbation theory to third order, for the electrons at low frequency with the ions held", "program": "The DFT code, with our own scripts for the figures over directions", "known_error": "In our tests on 17 crystals with gaps over 1.5 eV in r²SCAN, a main entry was typically 15% from the one measured with infrared light and at worst 3 times it, in NaNO₂, and small entries were far rougher."}, "notes": ["The response has local fields but no excitons, and keeps r²SCAN's own gap, which is about 2.3 eV on its k-mesh, though a mesh can miss the band edges.", "d is half of χ⁽²⁾, in Voigt's notation with x, y and z along a, b and c. Symmetry, and Kleinman's at low frequency, gives the entries that aren't listed, and all change sign in the inverted crystal.", "A powder's d is Kurtz and Perry's root mean square over orientations, which ignores phase matching. The largest d is a size, without its sign.", "The values leave out spin–orbit coupling.", "The remaining notes are on the crystal's structure and ground state.", "The gap in r²SCAN is typically 20 to 30% too narrow, by our tests."], "caution": "Some of these results are doubtful; see the notes after them.", "structure": {"cell": {"a": 8.004, "c": 16.408}, "sites": [["Ba", "8c", 0.2456, 0.2456, 0], ["Ba", "8c", 0.2483, 0.2483, 0.2525], ["Hf", "2a", 0, 0, 0.6262], ["Ti", "2a", 0, 0, 0.1311], ["Ti", "2a", 0, 0, 0.3797], ["Ti", "2a", 0, 0, 0.877], ["Ti", "4b", 0, 0.5, 0.1319], ["Ti", "4b", 0, 0.5, 0.3809], ["O", "2a", 0, 0, 0.2435], ["O", "2a", 0, 0, 0.4927], ["O", "2a", 0, 0, 0.7496], ["O", "2a", 0, 0, 0.9913], ["O", "4b", 0, 0.5, 0.2432], ["O", "4b", 0, 0.5, 0.4914], ["O", "8d", 0.2488, 0, 0.3715], ["O", "8d", 0.2488, 0, 0.1221], ["O", "8d", 0.2513, 0, 0.8718], ["O", "8d", 0.2582, 0, 0.6202]], "relaxed_in": "r²SCAN", "starting_structure": "an ordered model of a disordered alloy, made by putting other elements into a structure from the Materials Project or the Crystallography Open Database and relaxing it with the learned potential PET-OMat"}, "values": {"powder_d_pm_per_V": 10.0, "largest_d_with_pump_and_harmonic_polarised_alike_pm_per_V": 12.0, "light_polarised_for_that_d": "at θ = 44° from z, at any φ", "d_pm_per_V": {"d31": -8.67, "d33": -7.91}, "refractive_indices_for_light_polarised": {"across c": 2.352, "along c": 2.239}, "miller_ratio_pm_per_V": 0.121}, "ground_state": {"method": "r²SCAN", "program": "dft", "energy_above_hull_meV_per_atom": 6, "magnetic_order": "none"}, "notes_on_the_results": {"notes": ["Miller's ratio is the powder's d over the cube of the mean linear susceptibility. The run bounds its own numerical error at 0.04 pm/V in an entry of d.", "A vibration at Γ is imaginary, at 179i cm⁻¹, so in r²SCAN the crystal would distort, unless zero-point motion or heat holds it. The values are for the structure as it stands."]}, "run_times": {"this_property": ["r²SCAN DFPT Raman tensors and χ⁽²⁾ with their ground state (40 atoms, 3×3×3 k-mesh, further k-points of its own for the field's response): 5.6 min on 16 vCPUs (AMD EPYC)."]}}